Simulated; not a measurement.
{"material": "amorphous As₃₀Sb₂₀Te₅₀", "family": "selector and phase-change alloys", "design": {"base": "Te", "second": "As", "second_percent": 30, "third": "Sb", "third_percent": 20, "fourth": null, "fourth_percent": 0}, "nominal_atomic_percent": {"As": 30.0, "Sb": 20.0, "Te": 50.0}, "method": "A learned potential (a NEP) cooled 6 melts of about 100 atoms (starting temperature 1200 K) at 0.7 K/ps, under 0.3 GPa, and another, PET-MAD, annealed them. r²SCAN+rVV10 then relaxed each glass's atoms and volume at 0 K. The melts were cooled under a load, which was chosen to bring six trial glasses near their measured densities. So fast a quench leaves more disorder than a real glass has, and the composition may really crystallise or unmix. VASP then calculated the cells in r²SCAN+rVV10 at one k-point, without spin. A cell counts as relaxed if no force is over 0.15 eV/Å. A learned potential proposes how the ions follow a strain or a field, and directions in which it slides are pinned. That can leave one cell's modulus a fifth too high. The moduli are Voigt's averages, an upper bound. Neighbours are counted within 0.4 Å of the sum of their covalent radii but not across four-membered rings, and their means are over the atoms. The mean bond length averages each kind of bond's median. The formation energy is from the elements' crystals and molecules, whose runs had their own cutoff and k-meshes, with no correction. The electrons' responses are plain r²SCAN's. The spectrum is of independent electrons on a finer mesh, with the empty bands raised by HSE06's shift. Tauc's line is fitted where α is 100,000 to 400,000 per cm. The index is at 1550 nm, from that spectrum alone. The index leaves out the defects' absorption, below the Tauc gap or under 0.25 eV in r²SCAN. A nearly gapless cell's index can be a fifth from the others'.", "check_against_measurements": {"summary": "Against measurements on chalcogenide films and glasses, this method's mean error, and its root-mean-square error in a change, were: density 3% low and 4% (32 cases, and 1 with no value); Young's modulus 14% low and 20% (32 cases); index 7% high and 11% (18 cases); dielectric constant κ 4% high and 24% (8 cases, and 2 with no value); Tauc gap 22% low and 29% (27 cases). Over amorphous materials of all sorts, they were 1% high and 2% for 50 bond lengths, and 1% high and 13% for 53 coordination numbers. Between like materials the Tauc gap did no better than predicting no change. There were too few cases to judge dielectric constant κ. No formation energy or thermal conductivity was compared.", "properties": {"density": {"bar": "met", "least_change_taken_as_resolved": "10%"}, "Young's modulus": {"bar": "missed, with an error in a change of 20%, against a bar of 13% and 44% for predicting no change", "least_change_taken_as_resolved": "22%"}, "refractive index": {"bar": "missed, with an error in a change of 11%, against a bar of 3.5% and 22% for predicting no change", "least_change_taken_as_resolved": "13%"}, "mean bond length": {"bar": "missed, with an error in a change of 2.7% among films, against a bar of 2% and 22% for predicting no change", "least_change_taken_as_resolved": "4%"}, "mean coordination number": {"bar": "missed, with an error in a change of 13% (15% among films), against a bar of 10% and 69% for predicting no change", "least_change_taken_as_resolved": "17%"}}, "failed": {"Tauc gap, between like materials": "an error in a change of 29%, against a bar of 9% and 24% for predicting no change"}}, "remarks": ["Tauc's line is fitted to the cells' mean r²SCAN spectrum of independent electrons, raised by that much, where α is 100,000 to 400,000 cm⁻¹."], "caution": "Some of these results are doubtful; see the notes after them.", "density_g_per_cm3": {"mean": 5.631, "standard_error": 0.026, "cells": 6}, "youngs_modulus_gpa": {"mean": 22.904, "standard_error": 1.234, "cells": 6}, "refractive_index": {"mean": 4.848, "standard_error": 0.101, "cells": 4}, "tauc_gap_ev": {"mean": 0.589, "standard_error": 0.06, "cells": 4}, "mean_coordination": {"mean": 2.65, "standard_error": 0.018, "cells": 6}, "mean_bond_length_angstrom": {"mean": 2.753, "standard_error": 0.007, "cells": 6}, "formation_energy_ev_per_atom": {"mean": 0.064, "standard_error": 0.004, "cells": 6}, "reuss_lower_bound_on_youngs_modulus_gpa": 17.822, "neighbours": {"As": {"As": {"number": 1.656, "median_distance_angstrom": 2.493}, "Sb": {"number": 0.306, "median_distance_angstrom": 2.714}, "Te": {"number": 1.044, "median_distance_angstrom": 2.65}}, "Sb": {"As": {"number": 0.458, "median_distance_angstrom": 2.714}, "Sb": {"number": 0.067, "median_distance_angstrom": 2.998}, "Te": {"number": 2.817, "median_distance_angstrom": 2.911}}, "Te": {"As": {"number": 0.627, "median_distance_angstrom": 2.65}, "Sb": {"number": 1.127, "median_distance_angstrom": 2.911}, "Te": {"number": 0.407, "median_distance_angstrom": 2.849}}}, "spectrum": {"note": "Near and below the gap it includes the defect states that so fast a quench leaves.", "photon_energy_ev": [0.1, 0.6, 1.1, 1.6, 2.1, 2.6, 3.1, 3.6], "epsilon_2": [0.0, 7.055, 9.634, 16.345, 20.717, 21.312, 18.423, 15.072]}, "notes_on_the_results": {"remarks": ["Cell 1 gave no response to a field. Its gap in r²SCAN is under 0.25 eV, which is too narrow for a finite field.", "Cell 2 gave no response to a field. Its gap in r²SCAN is under 0.25 eV, which is too narrow for a finite field.", "Cell 3 gave no response to a field. The electrons didn't reach self-consistency.", "Cell 4's response to a field is kept, but is doubtful. Its gap in r²SCAN is under 0.25 eV on the spectrum's finer mesh, and defect levels often inflate such a cell's ε∞, which here is 22.5.", "HSE06's highest filled and lowest empty levels at Γ, which may be a defect's, lie 0.32, 0.23, 0.93, 0.61 eV apart in the cells. It puts the six levels on each side of the gap 0.26 eV further apart, on average, than r²SCAN does.", "The cells' own indices are 4.626, 4.956, 4.763, 5.081, and those cells' mean density is 5.622 g/cm³.", "These cells' mean spectrum absorbs at the index's wavelength (α is about 50,000 cm⁻¹), so that figure is the real part."]}, "run_times": ["melt and quench on a learned NEP in LAMMPS, and an anneal on PET-MAD-S 1.6, 6 runs (100 atoms): 879 to 1,282 s each on 4 vCPUs (AMD EPYC).", "r²SCAN+rVV10 relaxation in VASP, 6 runs (100 atoms): 863 to 1,622 s each on 16 vCPUs (AMD EPYC, Intel Xeon).", "r²SCAN response to a field in VASP, with no result, 3 runs: 86 to 8,755 s each on 16 vCPUs (AMD EPYC, Intel Xeon).", "r²SCAN+rVV10 elastic constants in VASP, 6 runs (100 atoms): 974 to 2,026 s each on 16 vCPUs (AMD EPYC).", "HSE06 levels in VASP, 4 runs (100 atoms): 194 to 258 s each on 16 vCPUs (AMD EPYC, Intel Xeon).", "r²SCAN optical spectrum in VASP, 4 runs (100 atoms): 403 to 914 s each on 16 vCPUs (AMD EPYC, Intel Xeon).", "r²SCAN response to a field in VASP (100 atoms): 4,752 s on 16 vCPUs (AMD EPYC).", "r²SCAN+rVV10 force constants in VASP (100 atoms): 708 s on 16 vCPUs (Intel Xeon)."]}